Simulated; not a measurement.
{"formula": "ScPd2Ga", "space_group": "Fm-3m", "property": "electron–phonon coupling and superconductivity", "method": {"name": "An attempt at harmonic phonons and their coupling to the electrons by linear response in r²SCAN, without spin–orbit coupling", "program": "dft", "known_error": "In our tests, several metals that have been made had an imaginary phonon in PBEsol, and of the 48 that didn't, three had one in r²SCAN."}, "caution": "The crystal's structure or ground state is in some doubt; see the notes after the results.", "values": {"electron_phonon_coupling_lambda": null, "superconducting_temperature_K": null}, "structure": {"cell": {"a": 6.336}, "sites": [["Sc", "4a", 0, 0, 0], ["Pd", "8c", 0.25, 0.25, 0.25], ["Ga", "4b", 0.5, 0.5, 0.5]], "relaxed_in": "r²SCAN", "starting_structure": "a measured one from the Crystallography Open Database"}, "ground_state": {"method": "r²SCAN", "program": "dft", "energy_above_hull_meV_per_atom": 0, "magnetic_order": "none"}, "notes_on_the_results": {"notes": ["No value is given. In r²SCAN it has an imaginary harmonic phonon, of 2.3i meV at q = (0.5, 0.5, 0) in the reciprocal axes of the cell that is given. The crystal may distort, or be held by its atoms' own motion, or the functional may be wrong. A mode this small can also come from too few k-points. In that phonon, Pd has 64% of the atoms' mean square displacement, Sc 22% and Ga 14%. Of the mean square motion between Pd and its nearest neighbours (Sc and Ga), 3% is along the bonds and the rest across them. There were 2 runs, in which the phonons' mesh, the k-points and the Fermi surface's mesh stood for supercells of the following widths. At 13, 40 and 99 Å, some phonons came out imaginary between the calculated wavevectors. At 18, 36 and 116 Å, a calculated phonon was imaginary, at 2.3i meV.", "The remaining notes are on the crystal's structure and ground state.", "Learned potentials relaxed some other structures of this formula and put them higher, and DFT didn't calculate them, so one may still be lower."]}, "run_times": {"this_property": ["r²SCAN single point (4 atoms, 5×5×5 k-mesh): 5 s on 4 vCPUs (AMD EPYC).", "r²SCAN relaxation, 2 runs (4 atoms, 4 steps): 7 s (9×9×9 k-mesh) and 13 s (15×15×15 k-mesh) on 4 vCPUs (AMD EPYC).", "r²SCAN DFPT electron–phonon coupling with its ground state, Boltzmann resistivity and Eliashberg equations, stopped early after an imaginary phonon, 2 runs (4 atoms): 11 min (9×9×9 k-mesh, 3×3×3 q-mesh) and 14 min (8×8×8 k-mesh, 4×4×4 q-mesh) on 16 vCPUs (AMD EPYC).", "Together these used 6.5 vCPU-hours."]}}